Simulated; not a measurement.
{"formula": "MoCoP", "space_group": "P-62m", "property": "Bader charges", "method": {"name": "r²SCAN, with Bader's analysis of the density", "program": "our DFT code", "known_error": "In our tests on over 100 crystals, our DFT code's and VASP's mean charges of an element differed by 0.01 e in the median, and by about 0.3 e at most, in perchlorates, where our DFT code's match a calculation with all the electrons."}, "notes": ["Sites are numbered by element in the order of the structure's list, and are given only where an element's atoms differ by 0.05 e or more.", "A Bader charge is not an oxidation state: in a salt it's usually smaller, and in an alloy it also counts how the atoms share the space.", "Our own script averages the atoms' charges, and gives any maximum of the density on a bond between two like atoms of a non-metal or metalloid to those atoms.", "Electrons between the atoms, as in an electride, count as an atom's unless the density has a maximum there.", "The remaining notes are on the crystal's structure and ground state.", "r²SCAN puts the magnetic metals Cr, Fe and Co too low in energy beside many of their compounds, so one that has been made can seem unstable, most of all where that element is among its competing phases."], "caution": "The crystal's structure or ground state is in some doubt; see the notes after the results.", "values": {"mean_charges_e": {"Mo": 0.82, "Co": -0.01, "P": -0.81}, "charges_of_unlike_sites_e": {"P1": -0.73, "P2": -0.85}, "mean_basin_volumes_Å3": {"Mo": 12.9, "Co": 10.0, "P": 13.0}}, "structure": {"cell": {"a": 5.759, "c": 3.749}, "sites": [["Mo", "3f", 0.4092, 0, 0], ["Co", "3g", 0.7438, 0, 0.5], ["P", "1a", 0, 0, 0], ["P", "2d", "1/3", "2/3", 0.5]], "relaxed_in": "r²SCAN", "starting_structure": "a calculated one from the Alexandria database"}, "ground_state": {"method": "r²SCAN", "program": "our DFT code", "energy_above_hull_meV_per_atom": 7, "magnetic_order": "ferromagnetic", "kind_of_order_is_decided_in_this_method": false}, "notes_on_the_results": {"notes": ["The remaining notes are on the crystal's structure and ground state.", "The crystal lies 7 meV per atom above another structure of this formula, one from the Materials Project in space group Pnma.", "The magnetic order is undecided, since the lowest states are too close to rank with confidence. DFT often gives a metal weak moments that the real one lacks, so this one's may not be real."]}, "run_times": {"this_property": ["Our DFT code, r²SCAN single point with Bader charges (9 atoms, 1,300 k-points, spin-polarised): 2.9 min on 4 vCPUs (AMD EPYC)."]}}